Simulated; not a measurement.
{"formula": "Ba2HfTiN4", "space_group": "P4mm", "property": "refractive index and optical absorption", "method": {"name": "r²SCAN by independent particles, moved to HSE06's gap, without excitons, local fields, phonons or spin–orbit coupling", "program": "dft", "known_error": "In our tests on 54 crystals with direct gaps over 1.2 eV, it missed the refractive index measured below the gap by 3% on average, while Abbe numbers were about a quarter too high, and absorption near the edge was often only half the measured."}, "notes": ["The onsets share the error of HSE06's gap. In our tests on 150 semiconductors to which it gave 1 to 4 eV, HSE06 missed the measured gap by 0.3 eV on average, and was up to about 1 eV too narrow in ionic ones.", "The remaining notes are on the crystal's structure and ground state.", "The gap in r²SCAN is typically 20 to 30% too narrow, by our tests."], "caution": "Some of these results are doubtful; see the notes after them.", "values": {"refractive_index_at_long_wavelengths": 2.57, "electronic_permittivity": 6.58, "refractive_index_at_589_nm": 2.8, "birefringence_at_long_wavelengths": 0.069, "birefringence_at_589_nm": 0.0, "abbe_number": null, "onset_of_direct_absorption_at_1_per_μm_eV": 1.98, "onset_above_band_gap_eV": 0.02, "onset_of_direct_absorption_at_10_per_μm_eV": 2.91, "direct_absorption_at_589_nm_per_μm": 4.8, "efficiency_of_an_ideal_solar_cell_0.5_μm_thick_by_direct_absorption_percent": 22.6}, "structure": {"cell": {"a": 4.055, "c": 8.242}, "sites": [["Ba", "1a", 0, 0, 0], ["Ba", "1b", 0.5, 0.5, 0.3194], ["Hf", "1a", 0, 0, 0.5911], ["Ti", "1b", 0.5, 0.5, 0.7571], ["N", "1a", 0, 0, 0.3499], ["N", "1b", 0.5, 0.5, 0.976], ["N", "2c", 0.5, 0, 0.6834]], "relaxed_in": "r²SCAN", "starting_structure": "a calculated one from the Open Quantum Materials Database"}, "ground_state": {"method": "r²SCAN", "program": "dft", "energy_above_hull_meV_per_atom": 6, "magnetic_order": "none"}, "notes_on_the_results": {"notes": ["Every transition is moved up by 0.75 eV, which makes the least direct gap 1.98 eV, as in HSE06. The band gap in HSE06 is 1.95 eV, and without phonons nothing is absorbed between the two.", "The transition across r²SCAN's least direct gap, at Z, is allowed: its Kane energy 2|p|²/m is 1.61 eV, as a mean over polarisations (2.4 across c and 0.00 along c). That is summed over the 2 transitions within about 0.03 eV of the lowest.", "Some polarisation reaches 1 per μm at 1.98 eV, and at 2.85 eV all of them do, a spread of 0.87 eV. By axis, it is first reached at 1.98 eV across c and 2.85 eV along c.", "Up to 9 eV, the mean ε₂, smoothed, has peaks of 1.1 at 2.1 eV, 5.1 at 3.8 eV, 7.3 at 6.3 eV and 7.4 at 7.3 eV.", "Light of 589 nm lies above the direct gap, so the index there is the real part of a complex one, which we haven't tested and which can change fast with the wavelength. The index rises by 0.0237 from 656 to 486 nm, for an Abbe number of 75.7, which doesn't count, since the crystal absorbs at or near those wavelengths.", "Sunlight (AM1.5G) offers 15.7 mA/cm² above the band gap of 1.95 eV, of which a film 500 nm thick on a mirror, with no reflection at its front, absorbs 14.9. With only the radiative loss of a perfect absorber with that gap, a film's efficiency would be 22.6%.", "Spin–orbit coupling, which is left out, narrows the least direct gap by 0.11 eV, and may move the onsets by as much."]}, "run_times": {"this_property": ["HSE06 single point with band energies (8 atoms, 128 k-points, bands at 1 k-point): 26 s on 16 vCPUs (AMD EPYC).", "r²SCAN single point with independent-particle optics, 2 runs (8 atoms, 128 k-points): 13 s (1 k-point for the optics, 32 empty bands) and 1.8 min (48 empty bands) on 4 vCPUs (AMD EPYC).", "Together these used 15 vCPU-minutes."]}}